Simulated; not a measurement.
{"formula": "CaV2O6", "space_group": "P-31m", "property": "spin–orbit splittings at the band edges", "method": {"name": "r²SCAN with spin–orbit coupling", "program": "dft", "known_error": "In our tests on 11 semiconductors with no atom heavier than tellurium, r²SCAN's split-off energies were typically 5% under the measured ones (in Carrier and Wei, arXiv:cond-mat/0403409), while its gaps are usually too narrow, and its spin splittings have had only one test against measurement (Sakano et al., arXiv:1205.3005)."}, "notes": ["The bands, and so the gap, were made self-consistent with spin–orbit coupling, with no atom moved.", "The crystal has an inversion, which with time reversal keeps every level twofold, so no band's spins are split.", "Coordinates of k are in the reciprocal axes of the conventional cell.", "The remaining notes are on the crystal's structure and ground state.", "In our tests on thirteen oxides of pentavalent V, the gap in r²SCAN was from 13% narrower than the measured one to 30% wider, and more often wider."], "structure": {"cell": {"a": 4.924, "c": 5.025}, "sites": [["Ca", "1a", 0, 0, 0], ["V", "2d", "1/3", "2/3", 0.5], ["O", "6k", 0.3786, 0, 0.2923]], "relaxed_in": "r²SCAN", "starting_structure": "a calculated one from the Open Quantum Materials Database"}, "values": {"r²SCAN_gap_without_the_coupling_eV": 2.03, "r²SCAN_gap_with_the_coupling_eV": 2.03, "valence_top_at": "near k = (0.33, 0, 0)", "conduction_bottom_at": "near k = (0.33, 0.33, 0.19)", "valence_spin_splitting_meV": 0, "valence_spin_splitting_coefficient_α_eV_Å": 0, "conduction_spin_splitting_meV": 0, "conduction_spin_splitting_coefficient_α_eV_Å": 0}, "ground_state": {"method": "r²SCAN", "program": "dft", "energy_above_hull_meV_per_atom": 88, "magnetic_order": "none"}, "notes_on_the_results": {"notes": ["Without the coupling, neither edge is a threefold level that lies clear of the other bands, so no split-off energy is given.", "The remaining notes are on the crystal's structure and ground state.", "The crystal lies 88 meV per atom above another structure of this formula, one from the Materials Project in space group C2/m."]}, "run_times": {"this_property": ["r²SCAN+SOC single point with band energies (9 atoms, 96 k-points, with a search for the band edges over many further k-points): 6 s on 16 vCPUs (AMD EPYC)."]}}